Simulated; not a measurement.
{"formula": "Rb2ScGaI6", "space_group": "R-3", "property": "Bader charges", "method": {"name": "r²SCAN+rVV10, with Bader's analysis of the density", "program": "our DFT code", "known_error": "In our tests on over 100 crystals, our DFT code's and VASP's mean charges of an element differed by 0.01 e in the median, and by about 0.3 e at most, in perchlorates, where our DFT code's match a calculation with all the electrons."}, "notes": ["A Bader charge is not an oxidation state: in a salt it's usually smaller, and in an alloy it also counts how the atoms share the space.", "Our own script averages the atoms' charges, and gives any maximum of the density on a bond between two like atoms of a non-metal or metalloid to those atoms.", "The values leave out spin–orbit coupling.", "The remaining notes are on the crystal's structure and ground state.", "The gap of a halide in r²SCAN+rVV10 is typically 25 to 35% too narrow, by our tests."], "values": {"mean_charges_e": {"Rb": 0.86, "Sc": 1.8, "Ga": 0.59, "I": -0.68}, "mean_basin_volumes_Å3": {"Rb": 32.4, "Sc": 11.4, "Ga": 22.8, "I": 52.3}}, "structure": {"cell": {"a": 8.538, "c": 19.6}, "sites": [["Rb", "6c", 0, 0, 0.251], ["Sc", "3a", 0, 0, 0], ["Ga", "3b", 0, 0, 0.5], ["I", "18f", 0.0235, 0.4384, 0.7503]], "relaxed_in": "r²SCAN+rVV10", "starting_structure": "a calculated one from the Open Quantum Materials Database"}, "ground_state": {"method": "r²SCAN+rVV10", "program": "our DFT code", "energy_above_hull_meV_per_atom": 57, "magnetic_order": "none"}, "run_times": {"this_property": ["Our DFT code, r²SCAN+rVV10 single point with Bader charges (10 atoms, 98 k-points): 37 s on 4 vCPUs (Intel Xeon)."]}}